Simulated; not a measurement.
{"formula": "Li4Be3(PO4)3Cl", "space_group": "P-43n", "property": "electric field gradients and quadrupole couplings", "method": {"name": "r²SCAN", "program": "dft", "known_error": "In our tests on 74 crystals, 83 quadrupole couplings of various elements lay typically 10% from the measured ones, and within 25% four times in five, though small ones can be far off."}, "notes": ["The gradients are for atoms at rest. Vzz is the tensor's principal value of largest size. A coupling is the size of eQVzz/h, for the isotope's tabulated quadrupole moment Q (Stone, IAEA, INDC(NDS)-0833, 2021).", "The remaining notes are on the crystal's structure and ground state.", "The gap in r²SCAN is typically 20 to 30% too narrow, by our tests."], "values": {"sites": {"Li": {"Vzz_1e21_V_per_m2": 0.006, "asymmetry": 0.0, "Vzz_axis": "along ⟨111⟩", "isotope": "7Li", "quadrupole_coupling_size_MHz": 0.0056, "highest_NQR_line_MHz": 0.0028}, "Be": {"Vzz_1e21_V_per_m2": -0.069, "asymmetry": 0.0, "isotope": "9Be", "quadrupole_coupling_size_MHz": 0.088, "highest_NQR_line_MHz": 0.044}, "P": {"Vzz_1e21_V_per_m2": -0.177, "asymmetry": 0.0}, "O": {"Vzz_1e21_V_per_m2": 9.26, "asymmetry": 0.34, "isotope": "17O", "quadrupole_coupling_size_MHz": 5.73, "highest_NQR_line_MHz": 1.68}, "Cl": {"Vzz_1e21_V_per_m2": 0.0}}}, "structure": {"cell": {"a": 8.013}, "sites": [["Li", "8e", 0.1745, 0.1745, 0.1745], ["Be", "6c", 0.25, 0.5, 0], ["P", "6d", 0.25, 0, 0.5], ["O", "24i", 0.085, 0.3649, 0.6434], ["Cl", "2a", 0, 0, 0]], "relaxed_in": "r²SCAN", "starting_structure": "a measured one from the Crystallography Open Database"}, "ground_state": {"method": "r²SCAN", "program": "dft", "energy_above_hull_meV_per_atom": 0, "magnetic_order": "none"}, "notes_on_the_results": {"notes": ["Among the atoms of Li, Vzz lies along 4 different directions."]}, "run_times": {"this_property": ["r²SCAN single point with electric field gradients (46 atoms, 5×5×5 k-mesh): 10 s on 16 vCPUs (AMD EPYC)."]}}